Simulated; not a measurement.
{"formula": "Fe", "space_group": "Im-3m", "property": "surface energy and work function", "of": {"face": "(1 0 0)", "termination": "Fe, with Fe at 1.43 Å beneath it as cut"}, "method": {"name": "r²SCAN on a slab", "program": "dft", "known_error": "In our r²SCAN tests on four faces of Fe and Ni, work functions were 0.25 to 1.0 eV too low, and Fe's mean surface energy matched measurement; other magnets' are untested."}, "notes": ["The slab was started in the crystal's magnetic order, and no other was tried at the face.", "The surface stress is rough: in our test on one face of a metal, it went from 0.8 to 1.9 N/m with the mesh and the thickness.", "The moments are sizes, for each element's outermost atoms, however deep those lie. Each is within a sphere whose radius is about 0.4 of its atom's shortest bond, so a change in that bond at the face changes the value by that alone.", "The cut breaks 73.0 Fe–Fe (2.48 to 2.87 Å) bonds per nm², for the two new faces together.", "The slab is bare and stoichiometric. A learned potential (PET-OMat) chose its cut and starting positions, from which r²SCAN relaxed it. A reconstruction may have been missed, and no other thickness was tried.", "The remaining notes are on the crystal's structure and ground state.", "r²SCAN can give a metal moments that are too large, or that the real one lacks, and can choose the wrong order."], "structure": {"cell": {"a": 2.866}, "sites": [["Fe", "2a", 0, 0, 0]], "relaxed_in": "r²SCAN", "starting_structure": "a measured one from the Crystallography Open Database", "slab": {"atoms": 11, "thickness_A": 15.8, "surface_cell": {"a": 2.87, "b": 2.87, "gamma": 90.0}}}, "values": {"surface_energy_J_per_m2": 2.35, "work_function_eV": 3.73, "tensile_surface_stress_averaged_over_directions_N_per_m": 2.2, "outer_atoms_move_out_from_slab_middle_A": {"Fe": -0.06}, "moment_within_spheres_of_topmost_atoms_μB": {"Fe": 3.18}, "their_moment_within_spheres_in_the_crystal_μB": {"Fe": 2.81}}, "measured": ["The measured work function is 4.5 ± 0.15 eV, at room temperature, by photoelectric yield, on a polycrystalline film (Eastman, Physical Review B, 1970).", "The measured work function is 4.75 eV, on the (100) face, on a single crystal (quoted by Tran et al., arXiv:1902.07811, 2019).", "The measured work function is 5.12 eV, on the (110) face, on a single crystal (quoted by Tran et al., arXiv:1902.07811, 2019).", "The measured work function is 4.81 eV, on the (111) face, on a single crystal (quoted by Tran et al., arXiv:1902.07811, 2019).", "The measured mean surface energy is 2.475 J/m², extrapolated to 0 K, from the liquid's surface tension (quoted by Dannenberg et al., arXiv:0909.0420, 2009).", "A measured value depends on the face, and on how clean and flat the surface was.", "Measured on Fe (Im-3m): mean surface energy 1.95 J/m².", "Measured on Fe (bcc, Im-3m): mean surface energy 2.1 J/m².", "Measured: work function 4.68 eV (bcc, single crystal, (100) face).", "Measured: work function 4.67 eV (α, single crystal, (100) face, electropolished, cleaned by argon ion bombardment and annealing)."], "ground_state": {"method": "r²SCAN", "program": "dft", "energy_above_hull_meV_per_atom": 0, "magnetic_order": "ferromagnetic"}, "run_times": {"this_property": ["The learned potential PET-OMat, screening and relaxations of candidate slabs, 3 runs (at most 96 atoms): from 16 s (1 face) to 39 s (7 faces) on 16 vCPUs, summing to 73 s.", "r²SCAN relaxation in a fixed cell, 3 runs (spin-polarised, cell with vacuum, 4 steps): from 66 s (8 atoms, 225 k-points) to 2.0 min (13 atoms, 135 k-points) on 16 vCPUs, summing to 4.9 min.", "r²SCAN single point, 3 runs (spin-polarised, cell with vacuum): from 20 s (11 atoms, 361 k-points) to 91 s (13 atoms, 308 k-points) on 16 vCPUs, summing to 2.7 min.", "r²SCAN single point, 3 runs (1 atom, spin-polarised): from 27 s (15,488 k-points) to 2.0 min (17,248 k-points) on 4 vCPUs, summing to 4.0 min.", "Together these used 2.6 vCPU-hours.", "These runs were for 3 cuts of its faces together."]}}